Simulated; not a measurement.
{"material": "amorphous Al₃O₃N", "defect": "electrons trapped by the film itself, singly and as a closed-shell pair", "method": "These results are calculated by density functional theory, in the hybrid HSE06 unless a key names another functional. The film is modelled by 6 periodic cells, with no surface, which were chosen from 12 for a low energy and a wide gap. First the learned potential PET-MAD-S 1.6 quenched them from the melt at about 60 K/ps, with springs to keep hot anions from pairing. r²SCAN then aged each by keeping whichever of over 100 local disturbances lowered it, and r²SCAN+rVV10 relaxed it to zero stress. Plain r²SCAN then relaxed its atoms once more. Each site is one cell, with the deepest trap that was found in it at each charge. A pair can lie elsewhere than a single carrier, or switch several bonds, so U needn't be one trap's. Our plane-wave PAW DFT code relaxed each charge at fixed volume and spin, first in r²SCAN (500 eV) from distorted starts and from the neighbouring charges' structures, and then in HSE06 (450 eV) from the best of those, at the k-point (¼, ¼, ¼), with Γ too for the band edges. Spin–orbit coupling and zero-point motion are left out. Charged cells have Kumagai and Oba's correction, and vertical levels that of Gake et al., both in our own code, with the film's dielectric constants from perturbation theory in r²SCAN, at Γ in one to three of its cells.", "known_error": "In our tests, mostly on vacancies, H and main-group guests in oxides and nitrides, a site's thermodynamic level in HSE06 moved by 0.05 eV in VASP at the same structures (root mean square), by 0.2 in a cell four times as large, and by 0.2 with 60% more starts, which moved a mean of six sites by 0.1. Most hardly moved, and a few by 1 eV or more. Those starts moved HSE06's vertical levels by 0.4 eV, and formation energies in both HSE06 and r²SCAN by 0.2, apart from two sites in Si₃N₄. Where we compared them, HSE06's gaps of such cells lay from about 1.5 eV under measured ones (SiO₂ and AlN) to about 1 over (Nb₂O₅), so whether a level near an edge is in a real film's gap isn't settled.", "check_against_measurements": "We found no measured level of an identified defect in an amorphous nitride. In HSE06, eleven vertical levels in amorphous oxides were 0.9 eV from measured absorption, photoemission and detrapping energies (root mean square), which misses our bar of 0.6, though an absorption also has the attraction that these leave out. The error in a change was 1.2 eV, against 2.1 for predicting none. HSE06's thermodynamic levels in two silicate glasses failed against redox potentials in melts: under 80% of pairs were in order, and changes were worse than predicting none. A melt compensates each charge and these cells don't, and the errors follow the defect's charge, by about 1 eV for each unit.", "definitions": "A level is the Fermi level at which two relaxed charges are equal in energy, whatever barrier lies between them. A vertical level keeps the atoms of its first charge, and has no attraction between electron and hole. Each method's edges are its own highest filled and lowest empty levels of the same cell with nothing added. They can be tail states, and they and the film's own traps can lie on the miscoordinated atoms that a fast quench leaves. U is the level at which a charge gains an electron less that at which it loses one. A carrier counts as spread if under about half of it lies in a sphere of 15 atoms' volume. So small a cell can't hold a shallow, hydrogen-like state. A state with no unpaired electron is spin-restricted. Each method has its own state of each charge, which is the lowest that it found, except that one with a spread carrier has to be 0.7 eV lower to count. Charges that weren't tried can be lower, as the film itself can trap further carriers. A bond is any contact within 0.45 Å of the covalent radii's sum that no third atom bridges at over 80°. An atom's spin or share is that in its Voronoi cell.", "charges_tried": ["0", "−1", "−2"], "site": "2 of 6", "the_host_cells_atoms_by_number_of_bonds_in_r2scan": {"Al": {"4": 33, "5": 14, "6": 1}, "N": {"4": 16}, "O": {"2": 1, "3": 46, "4": 1}}, "structure_before_relaxing_made_from_the_r2scan_host": {"lattice_angstrom": [[10.83, -0.021, -0.147], [-0.018, 10.621, 0.015], [-0.146, 0.015, 10.441]], "positions_angstrom": {"Al1": [10.69, 5.09, 6.1], "Al2": [5.33, 10.4, 3.78], "Al3": [3.83, 0.73, 1.38], "Al4": [0.95, 2.64, 6.53], "Al5": [10.08, 8.61, 6.7], "Al6": [8.13, 3.46, 7.27], "Al7": [7.91, 5.09, 4.01], "Al8": [6.47, 2.72, 2.48], "Al9": [2.58, 6.71, 5.22], "Al10": [0.28, -0.1, 8.35], "Al11": [0.52, 5.83, 0.44], "Al12": [1.4, 1.16, 0.45], "Al13": [2.4, 9.8, 6.02], "Al14": [5.52, 9.74, 6.76], "Al15": [6.26, 5.84, 8.37], "Al16": [10.57, 10.01, 4.4], "Al17": [7.61, 9.39, 5.25], "Al18": [5.13, 4.28, 5.08], "Al19": [6.81, 8.02, 2.64], "Al20": [9.78, 3.62, 1.84], "Al21": [5.9, 6.08, 0.78], "Al22": [2.0, 3.89, 9.03], "Al23": [5.61, 6.8, 5.37], "Al24": [7.56, 3.8, 10.16], "Al25": [9.07, 10.27, 0.11], "Al26": [6.55, 1.73, 5.51], "Al27": [9.34, 2.59, 4.32], "Al28": [3.84, 0.28, 8.81], "Al29": [3.45, 6.28, -0.08], "Al30": [4.07, 6.45, 3.14], "Al31": [4.03, 7.61, 7.81], "Al32": [8.48, 0.0, 2.88], "Al33": [1.47, 7.63, 7.89], "Al34": [8.14, 0.36, 7.85], "Al35": [9.42, 7.2, 4.07], "Al36": [9.36, 6.21, 8.26], "Al37": [2.45, 9.14, 3.05], "Al38": [1.61, 2.55, 3.37], "Al39": [6.6, 0.96, -0.03], "Al40": [2.16, 9.0, 0.1], "Al41": [8.26, 7.08, 0.03], "Al42": [3.68, 1.49, 5.9], "Al43": [1.11, 5.94, 3.24], "Al44": [5.14, 3.01, 8.13], "Al45": [5.31, 8.86, -0.07], "Al46": [10.78, 8.47, 1.59], "Al47": [10.2, 2.21, 9.25], "Al48": [3.98, 3.88, 2.24], "N49": [4.31, 5.56, 1.53], "N50": [4.08, 5.74, 4.91], "N51": [10.48, 0.5, 9.99], "N52": [4.77, 9.23, 8.45], "N53": [2.74, 0.24, 10.27], "N54": [6.61, 7.81, 0.82], "N55": [2.71, 8.03, 6.5], "N56": [2.49, 7.31, 3.38], "N57": [9.31, 8.7, 5.09], "N58": [7.06, 0.17, 6.4], "N59": [6.74, 4.03, 8.42], "N60": [4.36, 10.44, 5.41], "N61": [8.26, 3.55, 3.0], "N62": [5.06, 2.73, 6.18], "N63": [-0.16, 6.99, 7.38], "N64": [7.04, 9.61, 3.5], "O65": [1.22, 4.16, 7.43], "O66": [0.57, 9.86, 6.54], "O67": [10.7, 7.27, 2.91], "O68": [7.95, 6.73, 3.15], "O69": [5.43, 3.91, 3.37], "O70": [5.04, 6.16, 9.61], "O71": [2.9, 0.61, 7.28], "O72": [1.05, 7.47, 0.61], "O73": [1.55, 9.93, 4.37], "O74": [9.31, 0.78, 4.34], "O75": [8.66, 2.04, 8.21], "O76": [3.65, 3.57, 8.73], "O77": [5.44, 7.45, 3.58], "O78": [5.31, 1.39, 8.89], "O79": [1.87, 5.15, 10.28], "O80": [1.11, 5.73, 5.05], "O81": [7.54, -0.07, 9.43], "O82": [1.16, 2.73, -0.46], "O83": [10.95, 5.01, 1.82], "O84": [4.59, 2.29, 1.76], "O85": [6.26, 1.41, 3.76], "O86": [10.7, 2.56, 2.94], "O87": [9.31, 8.52, 0.47], "O88": [3.93, 10.11, 2.73], "O89": [5.23, 6.51, 7.14], "O90": [6.66, 5.3, 5.25], "O91": [7.48, 5.35, 0.52], "O92": [7.72, 6.85, 8.64], "O93": [2.14, 1.5, 2.04], "O94": [9.98, 9.72, 2.68], "O95": [10.52, 3.32, 5.43], "O96": [9.37, 5.64, 4.89], "O97": [2.41, 4.09, 3.03], "O98": [6.35, 8.34, 5.93], "O99": [9.41, 3.28, 0.08], "O100": [9.66, 6.06, 9.97], "O101": [9.35, 4.68, 7.42], "O102": [9.41, 9.77, 7.85], "O103": [1.44, 9.54, 1.67], "O104": [2.12, 2.13, 5.17], "O105": [2.76, 6.8, 8.72], "O106": [6.78, 2.63, 0.64], "O107": [5.39, 10.5, 0.67], "O108": [8.13, 0.56, 1.3], "O109": [7.92, 2.83, 5.64], "O110": [3.71, 8.1, 0.36], "O111": [0.3, 1.59, 7.77], "O112": [1.25, 9.09, 8.89]}}, "gap_in_hse06_ev": 4.77, "gap_in_r2scan_ev": 3.84, "levels": [{"charges": "0/−1", "above_valence_edge_in_hse06_ev": 5.09, "below_conduction_edge_in_hse06_ev": -0.33, "above_valence_edge_in_r2scan_ev": 4.37, "notes_on_hse06": ["Here it lies above the conduction edge, so charge −1 is at best metastable."]}, {"charges": "−1/−2", "above_valence_edge_in_hse06_ev": 4.28, "below_conduction_edge_in_hse06_ev": 0.49, "above_valence_edge_in_r2scan_ev": 3.64}, {"charges": "0/−2", "above_valence_edge_in_hse06_ev": 4.68, "below_conduction_edge_in_hse06_ev": 0.08, "above_valence_edge_in_r2scan_ev": 4.0}], "vertical_levels": [{"from_charge": "−1", "to_charge": "0", "above_valence_edge_in_hse06_ev": 3.21, "below_conduction_edge_in_hse06_ev": 1.56}, {"from_charge": "−2", "to_charge": "−1", "above_valence_edge_in_hse06_ev": 2.6, "below_conduction_edge_in_hse06_ev": 2.17}], "u_by_charge_in_hse06_ev": {"−1": -0.82}, "states_in_hse06": [{"charge": "0", "unpaired_electrons": 0, "lowest_of_the_charges_tried_at_fermi_levels": "below 4.68 eV", "unpaired_electrons_tried_in_either_method": [0], "starts": {"HSE06": 1, "r²SCAN": 3}, "largest_force_ev_per_angstrom": 0.014}, {"charge": "−1", "unpaired_electrons": 1, "carriers": "bound", "correction_included_in_hse06_ev": 0.19, "atoms_with_most_spin": [{"atom": "Al16", "spin": 0.42, "bonds": "O at 1.85, O at 1.89, O at 1.99, N at 2.05 Å"}], "other_minima": [{"uncorrected_energy_over_this_in_hse06_ev": 0.1, "unpaired_electrons": 1}, {"uncorrected_energy_over_this_in_hse06_ev": 0.21, "unpaired_electrons": 1}, {"uncorrected_energy_over_this_in_hse06_ev": 0.25, "unpaired_electrons": 1}], "unpaired_electrons_tried_in_either_method": [1], "starts": {"HSE06": 6, "r²SCAN": 11}, "largest_force_ev_per_angstrom": 0.024, "relaxed_positions_of_atoms_that_moved_over_0.15_angstrom": {"Al16": [10.55, 10.29, 4.3], "Al33": [1.48, 7.78, 7.85], "O66": [0.8, 9.61, 6.84], "O74": [8.98, 0.86, 4.21], "O112": [1.2, 9.03, 9.1]}}, {"charge": "−2", "unpaired_electrons": 0, "carriers": "bound", "lowest_of_the_charges_tried_at_fermi_levels": "above 4.68 eV", "correction_included_in_hse06_ev": 0.7, "shortest_new_or_shortened_unbridged_contacts_between_the_films_cations": ["Al27–Al32 at 2.68 Å"], "trapped_pairs": [{"what": "a pair of electrons", "mainly_on": [{"atom": "Al32", "share": 0.32, "bonds": "O at 1.75, O at 1.86, N at 1.92, Al at 2.68 Å"}, {"atom": "Al27", "share": 0.2, "bonds": "O at 1.85, O at 1.90, O at 1.98, O at 2.10, N at 2.19, Al at 2.68 Å"}]}], "unpaired_electrons_tried_in_either_method": [0], "starts": {"HSE06": 1, "r²SCAN": 22}, "largest_force_ev_per_angstrom": 0.016, "relaxed_positions_of_atoms_that_moved_over_0.15_angstrom": {"Al4": [0.65, 2.36, 6.31], "Al16": [10.63, 10.15, 4.37], "Al27": [9.38, 2.31, 4.27], "Al32": [8.38, 0.23, 2.91], "Al33": [1.48, 7.77, 7.84], "N57": [9.34, 8.86, 5.11], "O65": [1.08, 4.0, 7.35], "O66": [0.79, 9.6, 6.83], "O67": [10.69, 7.4, 2.99], "O72": [1.05, 7.45, 0.77], "O74": [10.52, 1.07, 5.14], "O85": [6.08, 1.46, 3.75], "O94": [9.95, 9.91, 2.7], "O95": [10.41, 3.46, 5.29], "O96": [9.37, 5.79, 4.95], "O108": [7.98, 0.49, 1.23], "O112": [1.19, 9.01, 9.09]}}]}